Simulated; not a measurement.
{"formula": "Ag2GeO3", "space_group": "Cmc2_1", "property": "Seebeck coefficient against doping and temperature", "of": {"carriers": "holes"}, "method": {"name": "Boltzmann equation at a constant relaxation time, on r²SCAN's bands with spin–orbit coupling", "program": "The DFT code and BoltzTraP2 26.3.1", "known_error": "In our tests on 18 doped crystals with gaps under 1 eV in r²SCAN, it missed 76 measured coefficients by 24 μV/K in the median, and nine in ten by under 100."}, "notes": ["BoltzTraP2 interpolated the bands from 153 k-points that symmetry leaves distinct, and misses further points near the edges by about 2 meV.", "The undoped values hang on the gap, and the coefficient above all on the assumption that electrons and holes have the same relaxation time.", "Each mass is that of one parabolic band with as many holes and the same conductivity or Seebeck coefficient. Those are of the holes alone, and count the undoped crystal's own among them.", "The values without an axis are for grains of all orientations side by side.", "While one sign of carrier conducts, the coefficient depends on how the relaxation time changes with energy, and not on its length. The second set of values has scattering in proportion to the density of states, which in doped crystals missed measurements by more, nearly always falling short, and sometimes had the wrong sign.", "Doping only moves the Fermi level in the static crystal's bands, which is crude at 10²¹ per cm³. Phonon drag and polarons are left out, and whether the crystal can be so doped or so heated isn't calculated.", "The remaining notes are on the crystal's structure and ground state.", "r²SCAN puts Cu's and Ag's filled d levels too high, so such a compound's gap is typically 0.8 to 1.5 eV too narrow, and can close."], "caution": "Some of these results are doubtful; see the notes after them.", "values": {"net_doping_per_cm3": [1e+18, 1e+19, 1e+20, 1e+21], "seebeck_coefficient_microvolt_per_K": {"300 K": [207, 421, 239, 105], "600 K": [-182, -98, 306, 182], "900 K": [-148, -139, 47, 218]}, "seebeck_coefficient_with_scattering_by_density_of_states_microvolt_per_K": {"300 K": [-437, 227, 164, 35], "600 K": [-223, -256, -185, 83], "900 K": [-161, -169, -226, -53]}, "seebeck_coefficient_by_axis_microvolt_per_K": {"a": {"300 K": [394, 429, 243, 100], "600 K": [-90, 50, 324, 170], "900 K": [-84, -63, 167, 208]}, "b": {"300 K": [4, 397, 225, 108], "600 K": [-235, -204, 252, 186], "900 K": [-188, -188, -87, 212]}, "c": {"300 K": [75, 419, 242, 115], "600 K": [-207, -148, 304, 204], "900 K": [-158, -152, 16, 240]}}, "conductivity_over_relaxation_time_1e18_per_ohm_m_s": {"300 K": [0.017, 0.11, 1.0, 8.5], "600 K": [0.63, 0.47, 0.89, 7.5], "900 K": [2.4, 2.2, 1.6, 6.6]}, "conductivity_over_relaxation_time_by_axis_1e18_per_ohm_m_s": {"a": {"300 K": [0.024, 0.18, 1.8, 15], "600 K": [0.56, 0.48, 1.5, 13], "900 K": [2.1, 1.9, 1.9, 11]}, "b": {"300 K": [0.013, 0.06, 0.56, 4.1], "600 K": [0.67, 0.46, 0.5, 3.8], "900 K": [2.7, 2.4, 1.3, 3.5]}, "c": {"300 K": [0.014, 0.073, 0.7, 6.0], "600 K": [0.65, 0.47, 0.68, 5.9], "900 K": [2.5, 2.3, 1.5, 5.7]}}, "undoped_seebeck_coefficient_microvolt_per_K": {"300 K": -318, "600 K": -187, "900 K": -148}, "undoped_seebeck_coefficient_with_scattering_by_density_of_states_microvolt_per_K": {"300 K": -406, "600 K": -219, "900 K": -160}, "undoped_seebeck_coefficient_by_axis_microvolt_per_K": {"a": {"300 K": -180, "600 K": -102, "900 K": -85}, "b": {"300 K": -388, "600 K": -235, "900 K": -188}, "c": {"300 K": -367, "600 K": -209, "900 K": -158}}, "undoped_conductivity_over_relaxation_time_1e18_per_ohm_m_s": {"300 K": 0.025, "600 K": 0.66, "900 K": 2.4}, "undoped_conductivity_over_relaxation_time_by_axis_1e18_per_ohm_m_s": {"a": {"300 K": 0.023, "600 K": 0.58, "900 K": 2.1}, "b": {"300 K": 0.026, "600 K": 0.71, "900 K": 2.7}, "c": {"300 K": 0.026, "600 K": 0.69, "900 K": 2.5}}, "undoped_carriers_of_each_sign_per_cm3": {"300 K": 2.8e+17, "600 K": 8.1e+18, "900 K": 3.3e+19}, "fermi_level_below_the_valence_band_top_eV": {"300 K": [-0.12, -0.06, 0.0, 0.11], "600 K": [-0.2, -0.17, -0.07, 0.07], "900 K": [-0.26, -0.25, -0.17, 0.02]}, "conductivity_mass_in_electron_masses": {"300 K": [2.7, 2.7, 2.8, 3.3], "600 K": [3.4, 3.4, 3.4, 3.8], "900 K": [4.0, 4.0, 4.1, 4.3]}, "seebeck_mass_in_electron_masses": {"300 K": [2.8, 2.8, 2.9, 3.8], "600 K": [3.6, 3.6, 3.7, 4.1], "900 K": [3.9, 3.9, 3.9, 4.0]}, "highest_power_factor_over_relaxation_time_1e10_W_per_m_K2_s": {"300 K": 9.4, "600 K": 25, "900 K": 31}, "doping_at_that_power_factor_per_cm3": {"300 K": 1e+21, "600 K": 1e+21, "900 K": 1e+21}, "seebeck_coefficient_at_that_power_factor_microvolt_per_K": {"300 K": 105, "600 K": 182, "900 K": 218}, "gap_of_these_bands_eV": 0.23}, "structure": {"cell": {"a": 9.841, "b": 6.78, "c": 5.134}, "sites": [["Ag", "8b", 0.1498, 0.093, 0], ["Ge", "4a", 0, 0.3605, 0.502], ["O", "4a", 0, 0.4026, 0.1563], ["O", "8b", 0.1485, 0.2372, 0.5809]], "relaxed_in": "r²SCAN", "starting_structure": "a calculated one from the Open Quantum Materials Database"}, "ground_state": {"method": "r²SCAN", "program": "dft", "energy_above_hull_meV_per_atom": 41, "magnetic_order": "none"}, "notes_on_the_results": {"notes": ["The undoped crystal's own electrons and holes change the coefficient by 10 μV/K or more up to 10¹⁸ per cm³ at 300 K, up to 10²⁰ at 600 K and up to 10²⁰ at 900 K, and the second set's often at heavier doping and lower temperature too. Those values, of which some even have their sign reversed, hang on the gap, and on giving electrons and holes the same relaxation time. r²SCAN usually makes a gap too narrow. HSE06 gives these bands a gap of 1.18 eV.", "The bands have a gap of 0.23 eV, against a gap of 0.30 eV without spin–orbit coupling.", "Within 0.3 eV of their top, the valence bands have maxima at a point near k = (1, 0.14, 0) (2 valleys, in one spin–orbit branch) and at the zone-boundary point k = (1, 0, 0) (one valley, 0.14 eV lower). Here k is in the reciprocal axes of the conventional cell. Valleys with a barrier of under 15 meV between them count as one. Where the coupling parts the spins, a valley that is named for a point may lie beside it.", "The highest power factor is sought among the dopings of 10¹⁷ to 10²¹ per cm³ that give the coefficient the carriers' own sign, and leave the Fermi level within 0.5 eV of the gap. At 300, 600 and 900 K it is still rising at one of those limits.", "The remaining notes are on the crystal's structure and ground state.", "Another structure of this formula, one from the Materials Project in space group P2_12_12_1, lies 26 meV per atom below the crystal."]}, "run_times": {"this_property": ["r²SCAN+SOC single point with band energies, 3 runs (12 atoms, 96 k-points): from 17 s (bands at 29 k-points) to 38 s (bands at 116 k-points) on 16 vCPUs (AMD EPYC), summing to 81 s.", "BoltzTraP2, band interpolation and Boltzmann transport (12 atoms, 16 bands, 153 irreducible k-points): 7 s on 4 vCPUs (AMD EPYC).", "BoltzTraP2, band interpolation and search for valleys (12 atoms, 16 bands, 153 irreducible k-points): 3 s on 4 vCPUs (AMD EPYC).", "Together these used 22 vCPU-minutes."]}}